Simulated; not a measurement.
{"formula": "SrGeO3", "space_group": "P-1", "property": "electric field gradients and quadrupole couplings", "method": {"name": "r²SCAN", "program": "dft", "known_error": "In our tests on 74 crystals, 83 quadrupole couplings of various elements lay typically 10% from the measured ones, and within 25% four times in five, though small ones can be far off."}, "notes": ["The gradients are for atoms at rest. Vzz is the tensor's principal value of largest size. A coupling is the size of eQVzz/h, for the isotope's tabulated quadrupole moment Q (Stone, IAEA, INDC(NDS)-0833, 2021). A site's number counts its element's sites in the structure's order.", "The remaining notes are on the crystal's structure and ground state.", "The gap in r²SCAN is typically 20 to 30% too narrow, by our tests."], "caution": "Some of these results are doubtful; see the notes after them.", "values": {"sites": {"Sr1": {"Vzz_1e21_V_per_m2": -7.13, "asymmetry": 0.64, "isotope": "87Sr", "quadrupole_coupling_size_MHz": 52.6, "highest_NQR_line_MHz": 8.46}, "Sr2": {"Vzz_1e21_V_per_m2": 6.55, "asymmetry": 0.86, "isotope": "87Sr", "quadrupole_coupling_size_MHz": 48.3, "highest_NQR_line_MHz": 7.55}, "Sr3": {"Vzz_1e21_V_per_m2": -2.13, "asymmetry": 0.8, "isotope": "87Sr", "quadrupole_coupling_size_MHz": 15.7, "highest_NQR_line_MHz": 2.48}, "Sr4": {"Vzz_1e21_V_per_m2": 2.38, "asymmetry": 0.61, "isotope": "87Sr", "quadrupole_coupling_size_MHz": 17.5, "highest_NQR_line_MHz": 2.83}, "Sr5": {"Vzz_1e21_V_per_m2": 5.77, "asymmetry": 0.96, "isotope": "87Sr", "quadrupole_coupling_size_MHz": 42.5, "highest_NQR_line_MHz": 6.54}, "Sr6": {"Vzz_1e21_V_per_m2": 6.5, "asymmetry": 0.52, "isotope": "87Sr", "quadrupole_coupling_size_MHz": 48.0, "highest_NQR_line_MHz": 7.82}, "Ge1": {"Vzz_1e21_V_per_m2": -13.2, "asymmetry": 0.83, "isotope": "73Ge", "quadrupole_coupling_size_MHz": 62.8, "highest_NQR_line_MHz": 9.86}, "Ge2": {"Vzz_1e21_V_per_m2": 8.58, "asymmetry": 0.59, "isotope": "73Ge", "quadrupole_coupling_size_MHz": 40.7, "highest_NQR_line_MHz": 6.58}, "Ge3": {"Vzz_1e21_V_per_m2": 8.49, "asymmetry": 0.46, "isotope": "73Ge", "quadrupole_coupling_size_MHz": 40.3, "highest_NQR_line_MHz": 6.59}, "Ge4": {"Vzz_1e21_V_per_m2": 8.38, "asymmetry": 0.67, "isotope": "73Ge", "quadrupole_coupling_size_MHz": 39.7, "highest_NQR_line_MHz": 6.37}, "Ge5": {"Vzz_1e21_V_per_m2": 8.15, "asymmetry": 0.69, "isotope": "73Ge", "quadrupole_coupling_size_MHz": 38.6, "highest_NQR_line_MHz": 6.18}, "Ge6": {"Vzz_1e21_V_per_m2": -12.5, "asymmetry": 0.9, "isotope": "73Ge", "quadrupole_coupling_size_MHz": 59.0, "highest_NQR_line_MHz": 9.16}, "O1": {"Vzz_1e21_V_per_m2": 10.0, "asymmetry": 0.18, "Vzz_axis": "towards a neighbouring Ge", "isotope": "17O", "quadrupole_coupling_size_MHz": 6.21, "highest_NQR_line_MHz": 1.85}, "O2": {"Vzz_1e21_V_per_m2": 9.94, "asymmetry": 0.18, "Vzz_axis": "towards a neighbouring Ge", "isotope": "17O", "quadrupole_coupling_size_MHz": 6.15, "highest_NQR_line_MHz": 1.83}, "O3": {"Vzz_1e21_V_per_m2": 9.11, "asymmetry": 0.08, "Vzz_axis": "towards a neighbouring Ge", "isotope": "17O", "quadrupole_coupling_size_MHz": 5.64, "highest_NQR_line_MHz": 1.69}, "O4": {"Vzz_1e21_V_per_m2": 9.61, "asymmetry": 0.68, "Vzz_axis": "at 29° to its shortest bond (to Ge)", "isotope": "17O", "quadrupole_coupling_size_MHz": 5.95, "highest_NQR_line_MHz": 1.66}, "O5": {"Vzz_1e21_V_per_m2": 9.22, "asymmetry": 0.82, "Vzz_axis": "at 31° to its shortest bond (to Ge)", "isotope": "17O", "quadrupole_coupling_size_MHz": 5.71, "highest_NQR_line_MHz": 1.55}, "O6": {"Vzz_1e21_V_per_m2": 9.33, "asymmetry": 0.09, "Vzz_axis": "towards a neighbouring Ge", "isotope": "17O", "quadrupole_coupling_size_MHz": 5.78, "highest_NQR_line_MHz": 1.73}, "O7": {"Vzz_1e21_V_per_m2": 9.46, "asymmetry": 0.82, "Vzz_axis": "at 32° to its shortest bond (to Ge)", "isotope": "17O", "quadrupole_coupling_size_MHz": 5.86, "highest_NQR_line_MHz": 1.59}, "O8": {"Vzz_1e21_V_per_m2": 9.14, "asymmetry": 0.23, "Vzz_axis": "towards a neighbouring Ge", "isotope": "17O", "quadrupole_coupling_size_MHz": 5.66, "highest_NQR_line_MHz": 1.68}, "O9": {"Vzz_1e21_V_per_m2": 9.76, "asymmetry": 0.09, "Vzz_axis": "towards a neighbouring Ge", "isotope": "17O", "quadrupole_coupling_size_MHz": 6.04, "highest_NQR_line_MHz": 1.81}, "O10": {"Vzz_1e21_V_per_m2": 9.43, "asymmetry": 0.07, "Vzz_axis": "towards a neighbouring Ge", "isotope": "17O", "quadrupole_coupling_size_MHz": 5.83, "highest_NQR_line_MHz": 1.75}, "O11": {"Vzz_1e21_V_per_m2": 9.25, "asymmetry": 0.08, "Vzz_axis": "towards a neighbouring Ge", "isotope": "17O", "quadrupole_coupling_size_MHz": 5.73, "highest_NQR_line_MHz": 1.72}, "O12": {"Vzz_1e21_V_per_m2": 9.25, "asymmetry": 0.82, "Vzz_axis": "at 32° to its shortest bond (to Ge)", "isotope": "17O", "quadrupole_coupling_size_MHz": 5.73, "highest_NQR_line_MHz": 1.56}, "O13": {"Vzz_1e21_V_per_m2": 9.7, "asymmetry": 0.08, "Vzz_axis": "towards a neighbouring Ge", "isotope": "17O", "quadrupole_coupling_size_MHz": 6.0, "highest_NQR_line_MHz": 1.8}, "O14": {"Vzz_1e21_V_per_m2": 9.23, "asymmetry": 0.81, "Vzz_axis": "at 31° to its shortest bond (to Ge)", "isotope": "17O", "quadrupole_coupling_size_MHz": 5.71, "highest_NQR_line_MHz": 1.56}, "O15": {"Vzz_1e21_V_per_m2": 9.51, "asymmetry": 0.72, "Vzz_axis": "at 30° to its shortest bond (to Ge)", "isotope": "17O", "quadrupole_coupling_size_MHz": 5.88, "highest_NQR_line_MHz": 1.63}, "O16": {"Vzz_1e21_V_per_m2": 9.27, "asymmetry": 0.21, "Vzz_axis": "towards a neighbouring Ge", "isotope": "17O", "quadrupole_coupling_size_MHz": 5.74, "highest_NQR_line_MHz": 1.71}, "O17": {"Vzz_1e21_V_per_m2": 9.85, "asymmetry": 0.19, "Vzz_axis": "towards a neighbouring Ge", "isotope": "17O", "quadrupole_coupling_size_MHz": 6.09, "highest_NQR_line_MHz": 1.82}, "O18": {"Vzz_1e21_V_per_m2": 9.79, "asymmetry": 0.21, "Vzz_axis": "towards a neighbouring Ge", "isotope": "17O", "quadrupole_coupling_size_MHz": 6.06, "highest_NQR_line_MHz": 1.8}}}, "structure": {"cell": {"a": 8.664, "b": 9.956, "c": 11.178, "alpha": 73.93, "beta": 89.95, "gamma": 77.87}, "sites": [["Sr", "2i", 0.0681, 0.1484, 0.1562], ["Sr", "2i", 0.1011, 0.1488, 0.5155], ["Sr", "2i", 0.2483, 0.4979, 0.0105], ["Sr", "2i", 0.2486, 0.5023, 0.5087], ["Sr", "2i", 0.4153, 0.8501, 0.3371], ["Sr", "2i", 0.4237, 0.8425, 0.9858], ["Ge", "2i", 0.0032, 0.4952, 0.7507], ["Ge", "2i", 0.1056, 0.7909, 0.2165], ["Ge", "2i", 0.2406, 0.2034, 0.861], ["Ge", "2i", 0.2546, 0.7949, 0.7108], ["Ge", "2i", 0.4, 0.2037, 0.359], ["Ge", "2i", 0.4972, 0.5068, 0.7487], ["O", "2i", 0.0037, 0.5866, 0.86], ["O", "2i", 0.0426, 0.4141, 0.4035], ["O", "2i", 0.0774, 0.8963, 0.635], ["O", "2i", 0.0903, 0.1094, 0.8434], ["O", "2i", 0.1234, 0.6265, 0.178], ["O", "2i", 0.1308, 0.7631, 0.3757], ["O", "2i", 0.1849, 0.3684, 0.7403], ["O", "2i", 0.2308, 0.8965, 0.1409], ["O", "2i", 0.2436, 0.76, 0.8708], ["O", "2i", 0.2507, 0.2393, 0.0035], ["O", "2i", 0.2732, 0.1024, 0.3294], ["O", "2i", 0.3148, 0.6288, 0.6745], ["O", "2i", 0.3675, 0.2398, 0.5009], ["O", "2i", 0.3836, 0.3672, 0.2382], ["O", "2i", 0.4015, 0.8937, 0.6467], ["O", "2i", 0.42, 0.0971, 0.8444], ["O", "2i", 0.4539, 0.5865, 0.3588], ["O", "2i", 0.4949, 0.4154, 0.903]], "relaxed_in": "r²SCAN", "starting_structure": "a measured one from the Crystallography Open Database"}, "ground_state": {"method": "r²SCAN", "program": "dft", "energy_above_hull_meV_per_atom": 0, "magnetic_order": "none"}, "notes_on_the_results": {"notes": ["By Löwdin's projections, O1's p orbital along the axis of Vzz holds 1.52 electrons, and the two across it 1.76 each on average; O17's p orbital along the axis of Vzz holds 1.52 electrons, and the two across it 1.76 each on average; O2's p orbital along the axis of Vzz holds 1.52 electrons, and the two across it 1.76 each on average. These counts move charge from anions to cations, so they compare only between sites with like neighbours, and to about 0.03 electron. In our tests such counts followed large changes of a gradient, but not always those of about 10%.", "Where the asymmetry is near 1, Vzz's sign and axis say little."]}, "run_times": {"this_property": ["r²SCAN single point with electric field gradients (60 atoms, 48 k-points): 47 s on 16 vCPUs (AMD EPYC).", "r²SCAN single point (60 atoms, 48 k-points): 65 s on 16 vCPUs (AMD EPYC).", "Together these used 30 vCPU-minutes."]}}